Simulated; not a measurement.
{"formula": "TaWS4", "space_group": "Cmm2", "property": "electric field gradients and quadrupole couplings", "method": {"name": "r²SCAN+rVV10", "program": "dft", "known_error": "In our tests on 74 crystals, 83 quadrupole couplings of various elements lay typically 10% from the measured ones, and within 25% four times in five, though small ones can be far off."}, "notes": ["The gradients are for atoms at rest. Vzz is the tensor's principal value of largest size. A coupling is the size of eQVzz/h, for the isotope's tabulated quadrupole moment Q (Stone, IAEA, INDC(NDS)-0833, 2021). A site's number counts its element's sites in the structure's order.", "Spin–orbit coupling is left out, which can move the gradients at and beside Ta and W. In our tests it moved some heavy elements' by next to nothing, and Bi's in Bi₂Se₃ by over half.", "We haven't compared a gradient at W with measurement, so the known error doesn't cover it."], "caution": "Some of these results are doubtful; see the notes after them.", "values": {"sites": {"Ta": {"Vzz_1e21_V_per_m2": -14.5, "asymmetry": 0.14, "isotope": "181Ta", "quadrupole_coupling_size_MHz": 1111, "highest_NQR_line_MHz": 238}, "W": {"Vzz_1e21_V_per_m2": -15.9, "asymmetry": 0.14}, "S1": {"Vzz_1e21_V_per_m2": -5.37, "asymmetry": 0.62, "Vzz_axis": "at 59° to its shortest bond (to W)", "isotope": "33S", "quadrupole_coupling_size_MHz": 9.01, "highest_NQR_line_MHz": 4.79}, "S2": {"Vzz_1e21_V_per_m2": 3.8, "asymmetry": 0.71, "Vzz_axis": "at 25° to its shortest bond (to W)", "isotope": "33S", "quadrupole_coupling_size_MHz": 6.38, "highest_NQR_line_MHz": 3.45}}}, "structure": {"cell": {"a": 3.26, "b": 12.374, "c": 5.64}, "sites": [["Ta", "2a", 0, 0, 0], ["W", "2b", 0, 0.5, 0.4926], ["S", "4e", 0, 0.1237, 0.6577], ["S", "4e", 0, 0.374, 0.1657]], "relaxed_in": "r²SCAN+rVV10", "starting_structure": "a calculated one from the Open Quantum Materials Database"}, "ground_state": {"method": "r²SCAN+rVV10", "program": "dft", "energy_above_hull_meV_per_atom": 17, "magnetic_order": "none"}, "notes_on_the_results": {"notes": ["By Löwdin's projections, S1's p orbital along the axis of Vzz holds 1.56 electrons, and the two across it 1.42 each on average; S2's p orbital along the axis of Vzz holds 1.41 electrons, and the two across it 1.50 each on average. These counts move charge from anions to cations, so they compare only between sites with like neighbours, and to about 0.03 electron. In our tests an imbalance of under 0.2 electron followed the gradient poorly.", "At Ta and W, a coarser mesh of k-points may change the gradient by up to a quarter, or by 0.04 × 10²¹ V/m² where it is small."]}, "run_times": {"this_property": ["r²SCAN+rVV10 single point with electric field gradients, 2 runs (6 atoms): 7 s (1,728 k-points) and 41 s (3,840 k-points) on 16 vCPUs.", "r²SCAN+rVV10 single point (6 atoms, 750 k-points): 32 s on 4 vCPUs (Intel Xeon).", "Together these used 15 vCPU-minutes."]}}